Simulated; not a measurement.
{"film": "amorphous In–Zn oxide (In:Zn = 1:5)", "defect": "an added O₂ molecule", "series": "O₂ molecules in amorphous In–Zn oxide (In:Zn = 1:5), from site to site", "method": "Plane-wave PAW DFT in our DFT code, at the one k-point (¼, ¼, ¼) and at the film's own fixed lattice. r²SCAN found the structures, with the middle of a smooth cutoff at 330 eV in the searches and then at 540 eV. HSE06, DD-PBE0 and HISS are single points at those structures, at 510 eV. DD-PBE0 has 1/ε∞ = 0.253 of exact exchange, by the film's calculated ε∞, and HISS is a double range-separated hybrid. An even number of electrons was relaxed without spin, and then tested for a lower magnetic state in r²SCAN, but not in the hybrids. \"HSE06, relaxed\" is no single point, but has each structure converged again in HSE06. At each charge DFT relaxed starting structures about the site. Where a first round of those gave a form of the wanted sort, with an even number of electrons, a learned potential proposed more. The lowest form of that sort was taken, which needn't be the lowest in the cell. Where hops were searched, it then settled, step by step, into any lower minimum that it reaches with its charge kept, either over less than 0.2 eV or, if that minimum is no hop away, by a way no higher than its lowest hop. The film wasn't annealed about it. The two added O stay bonded: as a molecule at 0, a superoxide at −1 and a peroxide at −2. Unlike other even forms, the molecule was relaxed with spin, as a triplet, and has to keep at least 1.4 of its spin of 2 on its own atoms. Two separate added O may lie lower, and so may the charge −4, as two oxide ions. The first starts lay within about 3.5 Å of the chosen O, and were followed wherever they relaxed to. No dispersion correction was added, which would lower a molecule's energy in the film. Its turning and rattling are treated as harmonic vibrations, which is crude in a wide void. A formation energy has the Fermi level at the same method's conduction edge, counts O from ½O₂ at rest, and has Kumagai and Oba's correction for a charge's images. A level (q/q′) is the Fermi level at which those charges' lowest forms tie. Unless they say otherwise, levels are counted from the same method's conduction edge in the perfect cell, with its atoms at rest, so a positive one is in the band. The valence edge is that cell's highest filled level, and a level under it means that the holes would rather be in the band. Two charges' forms may lie at different places, and what is calculated from both then includes the energy of that move. The edges are from a 2×2×2 mesh through Γ. Electrons that spread over more than a quarter of the atoms are the band's, and give no value. Atoms' charges and spins, lengths and harmonic wavenumbers are r²SCAN's, the last with all but the defect's own atoms held. A free energy adds the ideal gases, those atoms' modes and an O₂'s spin states, less the chosen O's three modes for each O of the film that those atoms include or replace, and no other change in the film's vibrations or edges. To see whether the glass itself had relaxed, each of r²SCAN's forms was undone and relaxed, which can miss a gain. A form one hop away wasn't, and may include one. It's the end of a hop that was recorded, and others may end lower. In, Ga and Zn count as bonded to O, F or N within 2.65, 2.35 and 2.5 Å, and to Cl within 0.35 more. Two anions are bonded within 2.1 Å, or 2.3 with Cl. A metal's count of O leaves out an added O₂. Its bond to O is broken or made if it passes that length by 0.15 Å on both sides. Coordinates are in Å from the middle of the defect's anions, or from the O that has most of a lone hole, as are a form's distances to the chosen site and to other forms. The film's change leaves out any atom that is added or taken out, with its bonds.", "film's_making": "The film is modelled by 6 cubic, periodic and stoichiometric cells of 150 atoms, with no surface and no hydrogen of their own. A learned potential cooled each from a melt, at 30 K/ps from 1,900 to 700 K, at no pressure. Most compositions were cooled more slowly, but those like this one then tend to crystallise. 2 more of this film's cells were dropped for beginning to crystallise. r²SCAN relaxed the cells to zero pressure, though a cube keeps a shear stress of about 1 GPa, and aged them: it put a vacancy (neutral, and +2) or a proton at each O, or a hydride beside each metal atom, relaxed, undid that and relaxed again, and kept any form that was over 0.04 eV lower with no O–O or metal–metal bond. A wider search can still find lower ones. A sputtered or ALD film isn't made so, and its structure may differ.", "known_errors": "At 30 sites of ten such defects in three compositions, r²SCAN's search was repeated with up to twice the starts and other random shakes. Of their 55 forms, 51 kept their energy within 0.05 eV. The other four differed by 0.3 to 0.5 eV (20 to 35% of r²SCAN's mean gap), two each way, so a search can miss a lower form. In cells four times as large, relaxed again in r²SCAN at the lower cutoff and with no new search, 55 formation energies moved by 0.13 eV, and 39 levels by 0.12 (root mean squares; both about 9% of that gap). Those of charged added O, of two holes and of two trapped electrons moved by up to 0.5. At the same structures, 16 r²SCAN levels differed in VASP by 0.04 eV, and 47 formation energies by 0.08 (root mean squares; 3 and 6% of that gap). From each method's conduction edge, 27 two-electron levels of added O, and of N, F or Cl in an O's place, lay on average 0.60 eV higher in r²SCAN than in the RPA with G₀W₀'s edge, and 0.42 higher in HSE06 (20 and 14% of G₀W₀'s gap). DD-PBE0's and HISS's differed from the RPA's by 2 and 4% of it (root mean squares).", "lab_check": "No energy or level of this defect in an amorphous film was compared with a measurement, so those and their trends with composition are unchecked. We found no sound measured energy of a peroxide of In, Ga or Zn. In crystals, the enthalpies of making Li₂O₂, SrO₂ and BaO₂ from their metals' oxides and O₂ were compared with measured ones, at 298 K and with r²SCAN's harmonic modes. HSE06's were too high by 0.29 eV for each added O (a root mean square; 49% of their size), which misses our bar of 0.2 eV, DD-PBE0's by 49%, HISS's by 41% and r²SCAN's by 27%. HSE06's changes between metals were off by 17% of the measured changes, within our bar of 50%. HSE06's gap of amorphous InGaZnO₄ is 21% under measured ones, and DD-PBE0's and HISS's are 8 to 9% over.", "cell": {"atoms": "In12 Zn60 O78", "side_Å": 12.31, "film's_density_g/cm³": 5.92}, "site": "cell 1, site 123, an O that was chosen beside its cell's widest void", "cell's_gap_eV": {"r²SCAN": 0.92, "HSE06": 2.04, "DD-PBE0": 2.76, "HISS": 2.92, "HSE06, relaxed": 2.07}, "calculated_static_permittivity_in_the_correction": 12.1, "charges": [{"charge": "0", "starting_structures": "27, of which 8 shared their charge with a band, or had another spin on the molecule", "it_is": "a triplet O₂ molecule", "bonds": ["O–O at 1.219 Å"], "its_anions": [{"atom": "O", "its_metals_(and_how_many_O_each_has)": "In at 2.62 Å (5 O)", "Bader_charge_e": -0.09, "spin": 0.86}, {"atom": "O", "its_metals_(and_how_many_O_each_has)": "Zn at 2.44 Å (4 O)", "Bader_charge_e": -0.11, "spin": 0.86}], "from_the_chosen_site_Å": 2.15, "film's_change": {"furthest_move": "O by 0.51 Å", "move_over_0.5_Å": "2 O", "bonds_made": "1 Zn–O"}, "atoms_within_3.5_Å_xyz": "O -0.15 0.48 -0.34; O 0.15 -0.48 0.34; O 1.92 0.79 1.64; O -1.98 -1.13 -1.43; Zn -0.28 -1.79 -2.12; Zn -1.38 -1.39 2.01; O -2.25 0.52 1.63; Zn 2.87 -0.27 0.36; In -1.53 2.41 0.77; O 2.49 1.31 -0.99; O 1.44 -1.07 -2.74; O 0.13 3.32 -0.10; O -0.64 1.39 -2.97; In 2.06 2.58 0.62; Zn 1.11 -3.12 0.65; In 1.64 1.15 -2.87", "its_own_atoms'_wavenumbers_cm⁻¹": [1438, 216, 193, 161, 150, 95], "formation_energy_eV": {"r²SCAN": 0.58, "HSE06": 1.11, "DD-PBE0": 1.09, "HISS": 0.99, "HSE06, relaxed": 1.06}, "to_add_for_a_free_energy_eV": {"against": "0.2 bar of O₂", "100 °C": 0.63}}, {"charge": "−1", "starting_structures": "14, of which 2 shared their charge with a band, or had another spin on the molecule", "it_is": "a superoxide ion", "bonds": ["O–O at 1.325 Å"], "its_anions": [{"atom": "O", "its_metals_(and_how_many_O_each_has)": "Zn at 2.03 Å (3 O)", "Bader_charge_e": -0.4, "spin": 0.45}, {"atom": "O", "its_metals_(and_how_many_O_each_has)": "In at 2.29 Å (4 O), In at 2.49 Å (5 O)", "Bader_charge_e": -0.41, "spin": 0.45}], "from_the_chosen_site_Å": 1.99, "film's_change": {"furthest_move": "O by 1.78 Å", "move_over_0.5_Å": "7 O, 8 Zn and 1 In", "bonds_broken": "1 In–O and 9 Zn–O", "bonds_made": "9 Zn–O"}, "its_own_atoms'_wavenumbers_cm⁻¹": [1158, 377, 302, 228, 170, 143], "formation_energy_eV": {"r²SCAN": -0.57, "HSE06": -0.43, "DD-PBE0": -0.77, "HISS": -1.06, "HSE06, relaxed": -0.47}, "of_which_the_images'_correction_in_r²SCAN_eV": 0.02, "to_add_for_a_free_energy_eV": {"against": "0.2 bar of O₂"}}, {"charge": "−2", "starting_structures": "40", "it_is": "a peroxide ion", "bonds": ["O–O at 1.477 Å"], "its_anions": [{"atom": "O", "its_metals_(and_how_many_O_each_has)": "Zn at 1.93 Å (3 O), Zn at 2.22 Å (4 O), Zn at 2.23 Å (3 O)", "Bader_charge_e": -0.72}, {"atom": "O", "its_metals_(and_how_many_O_each_has)": "In at 2.14 Å (4 O), In at 2.32 Å (5 O)", "Bader_charge_e": -0.66}], "from_the_chosen_site_Å": 2.0, "film's_change": {"furthest_move": "O by 1.71 Å", "move_over_0.5_Å": "11 O, 9 Zn and 1 In", "bonds_broken": "1 In–O and 9 Zn–O", "bonds_made": "10 Zn–O"}, "its_own_atoms'_wavenumbers_cm⁻¹": [877, 507, 434, 313, 238, 211], "highest_filled_Kohn–Sham_level,_where_it's_over_the_valence_edge_and_lies_at_the_defect,_from_the_conduction_edge_eV": {"r²SCAN": -0.55, "HSE06, relaxed": -1.65}, "formation_energy_eV": {"r²SCAN": -0.87, "HSE06": -0.95, "DD-PBE0": -1.61, "HISS": -2.04, "HSE06, relaxed": -1.02}, "of_which_the_images'_correction_in_r²SCAN_eV": 0.29, "to_add_for_a_free_energy_eV": {"against": "0.2 bar of O₂"}}], "between_the_charges'_forms_in_r²SCAN_Å": {"0 and −1": 0.6, "0 and −2": 1.2, "−1 and −2": 0.6}, "levels_from_the_conduction_edge_eV": {"(0/−2)": {"r²SCAN": -0.73, "HSE06": -1.03, "DD-PBE0": -1.35, "HISS": -1.52, "HSE06, relaxed": -1.04}, "(0/−1)": {"r²SCAN": -1.15, "HSE06": -1.54, "DD-PBE0": -1.86, "HISS": -2.06, "HSE06, relaxed": -1.53}, "(−1/−2)": {"r²SCAN": -0.3, "HSE06": -0.52, "DD-PBE0": -0.84, "HISS": -0.98, "HSE06, relaxed": -0.54}}, "correlation_energy_U,_the_second_electron's_level_less_the_first's_eV": {"r²SCAN": 0.85, "HSE06": 1.01, "DD-PBE0": 1.02, "HISS": 1.08, "HSE06, relaxed": 0.99}, "stablest_of_these_charges_at_the_conduction_edge,_before_any_hop": {"r²SCAN": "−2", "HSE06": "−2", "DD-PBE0": "−2", "HISS": "−2", "HSE06, relaxed": "−2"}, "those_methods_agree_on_it": true, "repeats": [{"method": "r²SCAN in VASP 6.6.1, with its usual PAW potentials (In_d, Ga_d, Zn and O), at 600 eV and at the same k-point and structures. Where a filled level lies within 0.5 eV of the conduction edge, the lower of a singlet and a triplet is taken. A charged cell's PBEsol start warns of BRMIX, as it begins from neutral atoms. The gases, the alignment, the gap and the edge are VASP's own, the last two from a run at Γ alone.", "cell's_gap_eV": 0.88, "formation_energy_by_charge_eV": {"−2": -0.98}}], "notes": ["At charge −1, the film doesn't go back once the defect is undone, but in r²SCAN stays 0.07 eV over where it began.", "At charge −2, the film doesn't go back once the defect is undone, but in r²SCAN stays 0.07 eV over where it began."], "note_on_the_runs": "A run of rough relaxations has up to four, with the time of all and the steps of the longest.", "run_times": ["rough r²SCAN relaxations of a search, in our DFT code, 7 runs (152 atoms): 247 to 1,862 s each on 8 vCPUs (AMD EPYC, Intel Xeon).", "rough r²SCAN relaxations of a search, in our DFT code, 31 runs (150 to 152 atoms): 61 to 1,495 s each on 4 vCPUs (AMD EPYC, Intel Xeon).", "relaxations with a learned potential, and not DFT, 2 runs (152 atoms): 5 to 6 s each on one shared H100.", "r²SCAN relaxation and single point, in our DFT code (152 atoms): 679 s on 16 vCPUs (Intel Xeon).", "single points in HSE06, DD-PBE0, HISS, with the search for lower states, in our DFT code, 3 runs (152 atoms): 41 to 216 s each on one H100.", "HSE06 relaxation and single point, in our DFT code, 3 runs (152 atoms): 24 to 91 s each on one H100.", "r²SCAN force constants by finite differences, in our DFT code, 4 runs (150 to 152 atoms): 242 to 1,913 s each on 8 vCPUs (AMD EPYC, Intel Xeon).", "r²SCAN relaxation and single point, in our DFT code, 4 runs (150 to 152 atoms): 135 to 530 s each on 8 vCPUs (AMD EPYC, Intel Xeon).", "the molecule O₂ in each method, in our DFT code (2 atoms): 44 s on one H200.", "rough r²SCAN relaxations of a search, in our DFT code (150 atoms): 7 s on one H200.", "r²SCAN relaxation and single point, in our DFT code (150 atoms): 10 s on one H200.", "single points in HSE06, DD-PBE0, HISS, with the search for lower states, in our DFT code (150 atoms): 33 s on one H200.", "HSE06 relaxation and single point, in our DFT code (150 atoms): 16 s on one H200.", "single points in r²SCAN, HSE06, DD-PBE0, HISS, with the search for lower states, in our DFT code (150 atoms): 91 s on one H200.", "single points in HSE06, with the search for lower states, in our DFT code (150 atoms): 30 s on one H200."]}